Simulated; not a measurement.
{"formula": "KIO2F2", "space_group": "Pca2_1", "property": "infrared spectrum", "method": {"name": "r²SCAN, from the harmonic vibrations at Γ and the Born charges", "program": "dft", "known_error": "In our tests of r²SCAN on 200 measured infrared and Raman lines of 41 crystals, half of the frequencies were within 1.6% and nine in ten within 7%, soft ones worst, but no intensity was compared with a measurement."}, "notes": ["By symmetry, the optical modes are 18A2, seen in Raman spectra alone; and 17A1 + 17B1 + 17B2, seen in both Raman and infrared spectra.", "Only a few kinds of bond are examined in naming a mode's motion, so it may also stretch others.", "The lines are at their harmonic, transverse frequencies. Stability away from Γ wasn't calculated. Intensities are areas, averaged over directions and for a mole of the formula as it's written. A relative one has the largest as 100, and is null where symmetry forbids the line. Brackets give the direction of the field that is absorbed. Only the main shares of the kinetic energy are given.", "The values leave out spin–orbit coupling.", "The remaining notes are on the crystal's structure and ground state.", "The gap of a halide in r²SCAN is typically 25 to 35% too narrow, by our tests.", "With spin–orbit coupling a gap in r²SCAN is usually too narrow, so it needn't be nearer the real one than the gap without."], "structure": {"cell": {"a": 8.296, "b": 6.076, "c": 8.319}, "sites": [["K", "4a", 0.2108, 0.0374, 0], ["I", "4a", -0.003, 0.4319, 0.2838], ["O", "4a", 0.0433, 0.6527, 0.9853], ["O", "4a", 0.2002, 0.3386, 0.2606], ["F", "4a", 0.0692, 0.7278, 0.3635], ["F", "4a", 0.0794, 0.8706, 0.7069]], "relaxed_in": "r²SCAN", "starting_structure": "a calculated one from the Materials Project"}, "values": {"infrared_active_lines": 51, "strongest_line_cm-1": 792, "its_intensity_km_per_mol": 401, "total_intensity_km_per_mol": 1839, "highest_polar_longitudinal_frequency_cm-1": 858, "lines": [{"frequency_cm-1": 33, "symmetry": "A2", "relative_intensity": null, "raman_active": true, "kinetic_energy": "I 38%, O 31%, F 16%", "motion": "shifts IO₂F₂ groups"}, {"frequency_cm-1": 42, "symmetry": "A1 (∥ c)", "relative_intensity": 0, "raman_active": true, "kinetic_energy": "I 59%, O 20%, F 18%", "motion": "shifts IO₂F₂ groups"}, {"frequency_cm-1": 49, "symmetry": "B1 (∥ a)", "relative_intensity": 0, "raman_active": true, "kinetic_energy": "I 51%, F 20%, O 19%", "motion": "shifts IO₂F₂ groups"}, {"frequency_cm-1": 51, "symmetry": "B2 (∥ b)", "relative_intensity": 0, "raman_active": true, "kinetic_energy": "F 56%, O 18%", "motion": "turns IO₂F₂ groups"}, {"frequency_cm-1": 55, "symmetry": "A1 (∥ c)", "relative_intensity": 0, "raman_active": true, "kinetic_energy": "K 35%, I 29%, O 19%"}, {"frequency_cm-1": 56, "symmetry": "A2", "relative_intensity": null, "raman_active": true, "kinetic_energy": "O 64%, I 26%", "motion": "turns IO₂F₂ groups"}, {"frequency_cm-1": 61, "symmetry": "A2", "relative_intensity": null, "raman_active": true, "kinetic_energy": "I 54%, F 19%, O 17%", "motion": "shifts IO₂F₂ groups"}, {"frequency_cm-1": 65, "symmetry": "B1 (∥ a)", "relative_intensity": 1, "raman_active": true, "kinetic_energy": "F 54%, I 24%", "motion": "turns IO₂F₂ groups"}, {"frequency_cm-1": 75, "symmetry": "B2 (∥ b)", "relative_intensity": 0, "raman_active": true, "kinetic_energy": "K 39%, O 33%, F 21%"}, {"frequency_cm-1": 81, "symmetry": "A2", "relative_intensity": null, "raman_active": true, "kinetic_energy": "F 58%, I 15%", "motion": "turns IO₂F₂ groups"}, {"frequency_cm-1": 85, "symmetry": "A1 (∥ c)", "relative_intensity": 0, "raman_active": true, "kinetic_energy": "K 51%, I 28%"}, {"frequency_cm-1": 87, "symmetry": "B1 (∥ a)", "relative_intensity": 6, "raman_active": true, "kinetic_energy": "K 40%, I 24%, F 23%"}, {"frequency_cm-1": 88, "symmetry": "A1 (∥ c)", "relative_intensity": 1, "raman_active": true, "kinetic_energy": "F 42%, O 26%, K 22%", "motion": "turns IO₂F₂ groups"}, {"frequency_cm-1": 89, "symmetry": "B2 (∥ b)", "relative_intensity": 0, "raman_active": true, "kinetic_energy": "I 48%, F 35%, O 15%", "motion": "shifts IO₂F₂ groups"}, {"frequency_cm-1": 96, "symmetry": "B1 (∥ a)", "relative_intensity": 0, "raman_active": true, "kinetic_energy": "F 51%, K 29%", "motion": "turns IO₂F₂ groups"}, {"frequency_cm-1": 97, "symmetry": "A2", "relative_intensity": null, "raman_active": true, "kinetic_energy": "I 37%, F 33%, K 20%", "motion": "shifts IO₂F₂ groups"}, {"frequency_cm-1": 98, "symmetry": "B2 (∥ b)", "relative_intensity": 0, "raman_active": true, "kinetic_energy": "K 49%, I 27%, F 19%"}, {"frequency_cm-1": 101, "symmetry": "A1 (∥ c)", "relative_intensity": 0, "raman_active": true, "kinetic_energy": "K 41%, F 34%, O 18%"}, {"frequency_cm-1": 105, "symmetry": "B2 (∥ b)", "relative_intensity": 2, "raman_active": true, "kinetic_energy": "F 47%, K 40%"}, {"frequency_cm-1": 119, "symmetry": "B1 (∥ a)", "relative_intensity": 0, "raman_active": true, "kinetic_energy": "K 37%, F 27%, I 20%"}, {"frequency_cm-1": 123, "symmetry": "A2", "relative_intensity": null, "raman_active": true, "kinetic_energy": "F 50%, K 31%", "motion": "turns IO₂F₂ groups"}, {"frequency_cm-1": 128, "symmetry": "B1 (∥ a)", "relative_intensity": 1, "raman_active": true, "kinetic_energy": "K 71%"}, {"frequency_cm-1": 128, "symmetry": "A2", "relative_intensity": null, "raman_active": true, "kinetic_energy": "K 68%, F 25%"}, {"frequency_cm-1": 128, "symmetry": "A1 (∥ c)", "relative_intensity": 6, "raman_active": true, "kinetic_energy": "K 49%, O 38%"}, {"frequency_cm-1": 129, "symmetry": "B2 (∥ b)", "relative_intensity": 9, "raman_active": true, "kinetic_energy": "K 41%, O 34%"}, {"frequency_cm-1": 136, "symmetry": "A1 (∥ c)", "relative_intensity": 0, "raman_active": true, "kinetic_energy": "K 41%, F 38%, O 19%"}, {"frequency_cm-1": 139, "symmetry": "B2 (∥ b)", "relative_intensity": 3, "raman_active": true, "kinetic_energy": "K 41%, F 25%, I 20%"}, {"frequency_cm-1": 141, "symmetry": "A2", "relative_intensity": null, "raman_active": true, "kinetic_energy": "K 74%"}, {"frequency_cm-1": 147, "symmetry": "A1 (∥ c)", "relative_intensity": 1, "raman_active": true, "kinetic_energy": "F 48%, K 37%"}, {"frequency_cm-1": 152, "symmetry": "A2", "relative_intensity": null, "raman_active": true, "kinetic_energy": "K 58%, F 32%"}, {"frequency_cm-1": 153, "symmetry": "B2 (∥ b)", "relative_intensity": 11, "raman_active": true, "kinetic_energy": "K 48%, O 26%, F 24%"}, {"frequency_cm-1": 154, "symmetry": "B1 (∥ a)", "relative_intensity": 0, "raman_active": true, "kinetic_energy": "O 57%, F 35%", "motion": "turns IO₂F₂ groups"}, {"frequency_cm-1": 159, "symmetry": "B1 (∥ a)", "relative_intensity": 0, "raman_active": true, "kinetic_energy": "K 67%, O 15%"}, {"frequency_cm-1": 187, "symmetry": "A1 (∥ c)", "relative_intensity": 3, "raman_active": true, "kinetic_energy": "F 66%, I 25%", "motion": "bends IO₂F₂ groups"}, {"frequency_cm-1": 191, "symmetry": "A1 (∥ c)", "relative_intensity": 6, "raman_active": true, "kinetic_energy": "F 76%", "motion": "bends IO₂F₂ groups"}, {"frequency_cm-1": 192, "symmetry": "A2", "relative_intensity": null, "raman_active": true, "kinetic_energy": "F 70%", "motion": "bends IO₂F₂ groups"}, {"frequency_cm-1": 195, "symmetry": "B1 (∥ a)", "relative_intensity": 9, "raman_active": true, "kinetic_energy": "F 60%, O 17%", "motion": "bends IO₂F₂ groups"}, {"frequency_cm-1": 200, "symmetry": "B2 (∥ b)", "relative_intensity": 0, "raman_active": true, "kinetic_energy": "F 58%, O 24%", "motion": "bends IO₂F₂ groups"}, {"frequency_cm-1": 208, "symmetry": "A2", "relative_intensity": null, "raman_active": true, "kinetic_energy": "F 57%, I 31%", "motion": "bends IO₂F₂ groups"}, {"frequency_cm-1": 215, "symmetry": "B1 (∥ a)", "relative_intensity": 4, "raman_active": true, "kinetic_energy": "F 66%, I 18%, O 15%", "motion": "bends IO₂F₂ groups"}, {"frequency_cm-1": 228, "symmetry": "B2 (∥ b)", "relative_intensity": 0, "raman_active": true, "kinetic_energy": "F 66%, I 24%", "motion": "bends IO₂F₂ groups"}, {"frequency_cm-1": 311, "symmetry": "A1 (∥ c)", "relative_intensity": 0, "raman_active": true, "kinetic_energy": "O 73%, F 25%", "motion": "bends IO₂F₂ groups"}, {"frequency_cm-1": 312, "symmetry": "B2 (∥ b)", "relative_intensity": 0, "raman_active": true, "kinetic_energy": "O 77%, F 21%", "motion": "bends IO₂F₂ groups"}, {"frequency_cm-1": 313, "symmetry": "B1 (∥ a)", "relative_intensity": 0, "raman_active": true, "kinetic_energy": "O 74%, F 24%", "motion": "bends IO₂F₂ groups"}, {"frequency_cm-1": 316, "symmetry": "A2", "relative_intensity": null, "raman_active": true, "kinetic_energy": "O 75%, F 22%", "motion": "bends IO₂F₂ groups"}, {"frequency_cm-1": 338, "symmetry": "A1 (∥ c)", "relative_intensity": 18, "raman_active": true, "kinetic_energy": "O 81%", "motion": "bends IO₂F₂ groups"}, {"frequency_cm-1": 348, "symmetry": "B1 (∥ a)", "relative_intensity": 7, "raman_active": true, "kinetic_energy": "O 79%", "motion": "bends IO₂F₂ groups"}, {"frequency_cm-1": 352, "symmetry": "A2", "relative_intensity": null, "raman_active": true, "kinetic_energy": "O 70%, F 26%", "motion": "bends IO₂F₂ groups"}, {"frequency_cm-1": 353, "symmetry": "B2 (∥ b)", "relative_intensity": 16, "raman_active": true, "kinetic_energy": "O 69%, F 16%", "motion": "bends IO₂F₂ groups"}, {"frequency_cm-1": 354, "symmetry": "B1 (∥ a)", "relative_intensity": 1, "raman_active": true, "kinetic_energy": "O 72%, F 18%", "motion": "bends IO₂F₂ groups"}, {"frequency_cm-1": 354, "symmetry": "A2", "relative_intensity": null, "raman_active": true, "kinetic_energy": "O 82%", "motion": "bends IO₂F₂ groups"}, {"frequency_cm-1": 354, "symmetry": "A1 (∥ c)", "relative_intensity": 0, "raman_active": true, "kinetic_energy": "O 70%, F 26%", "motion": "bends IO₂F₂ groups"}, {"frequency_cm-1": 356, "symmetry": "B2 (∥ b)", "relative_intensity": 2, "raman_active": true, "kinetic_energy": "O 75%, F 15%", "motion": "bends IO₂F₂ groups"}, {"frequency_cm-1": 394, "symmetry": "A1 (∥ c)", "relative_intensity": 16, "raman_active": true, "kinetic_energy": "F 67%, I 28%", "motion": "stretches I–F antisymmetrically"}, {"frequency_cm-1": 403, "symmetry": "A2", "relative_intensity": null, "raman_active": true, "kinetic_energy": "F 73%, I 25%", "motion": "stretches I–F antisymmetrically"}, {"frequency_cm-1": 419, "symmetry": "B2 (∥ b)", "relative_intensity": 38, "raman_active": true, "kinetic_energy": "F 88%", "motion": "stretches I–F"}, {"frequency_cm-1": 419, "symmetry": "B1 (∥ a)", "relative_intensity": 17, "raman_active": true, "kinetic_energy": "F 82%, I 16%", "motion": "stretches I–F"}, {"frequency_cm-1": 449, "symmetry": "A2", "relative_intensity": null, "raman_active": true, "kinetic_energy": "F 94%", "motion": "stretches I–F"}, {"frequency_cm-1": 450, "symmetry": "B1 (∥ a)", "relative_intensity": 4, "raman_active": true, "kinetic_energy": "F 88%", "motion": "stretches I–F"}, {"frequency_cm-1": 457, "symmetry": "A1 (∥ c)", "relative_intensity": 0, "raman_active": true, "kinetic_energy": "F 98%", "motion": "stretches I–F symmetrically"}, {"frequency_cm-1": 459, "symmetry": "B2 (∥ b)", "relative_intensity": 63, "raman_active": true, "kinetic_energy": "F 77%, I 18%", "motion": "stretches I–F"}, {"frequency_cm-1": 785, "symmetry": "A1 (∥ c)", "relative_intensity": 53, "raman_active": true, "kinetic_energy": "O 87%", "motion": "stretches I–O antisymmetrically"}, {"frequency_cm-1": 792, "symmetry": "B1 (∥ a)", "relative_intensity": 100, "raman_active": true, "kinetic_energy": "O 89%", "motion": "stretches I–O"}, {"frequency_cm-1": 802, "symmetry": "A2", "relative_intensity": null, "raman_active": true, "kinetic_energy": "O 89%", "motion": "stretches I–O"}, {"frequency_cm-1": 808, "symmetry": "A1 (∥ c)", "relative_intensity": 45, "raman_active": true, "kinetic_energy": "O 91%", "motion": "stretches I–O symmetrically"}, {"frequency_cm-1": 831, "symmetry": "B2 (∥ b)", "relative_intensity": 0, "raman_active": true, "kinetic_energy": "O 86%", "motion": "stretches I–O antisymmetrically"}, {"frequency_cm-1": 840, "symmetry": "A2", "relative_intensity": null, "raman_active": true, "kinetic_energy": "O 89%", "motion": "stretches I–O"}, {"frequency_cm-1": 846, "symmetry": "B2 (∥ b)", "relative_intensity": 4, "raman_active": true, "kinetic_energy": "O 91%", "motion": "stretches I–O symmetrically"}, {"frequency_cm-1": 852, "symmetry": "B1 (∥ a)", "relative_intensity": 4, "raman_active": true, "kinetic_energy": "O 88%", "motion": "stretches I–O"}]}, "ground_state": {"method": "r²SCAN", "program": "dft", "energy_above_hull_meV_per_atom": 0, "magnetic_order": "none"}, "notes_on_the_results": {"notes": ["The Born charges, as means over directions and each element's atoms, are 1.24 for K, 3.70 for I, −1.36 for O and −1.11 for F. A line's dipole needn't follow from the mean Born charges, since their principal values run from −2.41 to −0.78 for O and from −2.14 to −0.58 for F."]}, "run_times": {"this_property": ["r²SCAN DFPT Γ-point phonons, permittivity and Born charges with their ground state (24 atoms, 24 k-points, further k-points of its own for the field's response): 66 s on 16 vCPUs (AMD EPYC)."]}}